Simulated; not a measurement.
{"formula": "Cs2UO4", "space_group": "I4/mmm", "property": "electric field gradients and quadrupole couplings", "method": {"name": "r²SCAN", "program": "dft", "known_error": "In our tests on 74 crystals, 83 quadrupole couplings of various elements lay typically 10% from the measured ones, and within 25% four times in five, though small ones can be far off."}, "notes": ["The gradients are for atoms at rest. Vzz is the tensor's principal value of largest size. A coupling is the size of eQVzz/h, for the isotope's tabulated quadrupole moment Q (Stone, IAEA, INDC(NDS)-0833, 2021). A site's number counts its element's sites in the structure's order. The gradients are calculated with harder PAW data than usual, which can change the gradients at elements other than U by about a tenth.", "Spin–orbit coupling is left out, which can move the gradients at and beside U. In our tests it moved some heavy elements' by next to nothing, and Bi's in Bi₂Se₃ by over half.", "The remaining notes are on the crystal's structure and ground state.", "Where empty 5f levels set the gap, that in r²SCAN can be far narrower than a hybrid functional's, and we haven't tested it against measurement.", "With spin–orbit coupling a gap in r²SCAN is usually too narrow, so it needn't be nearer the real one than the gap without."], "structure": {"cell": {"a": 4.404, "c": 14.974}, "sites": [["Cs", "4e", 0, 0, 0.3445], ["U", "2a", 0, 0, 0], ["O", "4c", 0, 0.5, 0], ["O", "4e", 0, 0, 0.1284]], "relaxed_in": "r²SCAN", "starting_structure": "a calculated one from the Materials Project"}, "values": {"sites": {"Cs": {"Vzz_1e21_V_per_m2": 0.141, "asymmetry": 0.0, "isotope": "133Cs", "quadrupole_coupling_size_MHz": 0.012, "highest_NQR_line_MHz": 0.003}, "U": {"Vzz_1e21_V_per_m2": 36.9, "asymmetry": 0.0, "Vzz_axis": "along c (towards a neighbouring O)"}, "O1": {"Vzz_1e21_V_per_m2": -2.73, "asymmetry": 0.66, "isotope": "17O", "quadrupole_coupling_size_MHz": 1.69, "highest_NQR_line_MHz": 0.472}, "O2": {"Vzz_1e21_V_per_m2": 1.67, "asymmetry": 0.0, "isotope": "17O", "quadrupole_coupling_size_MHz": 1.03, "highest_NQR_line_MHz": 0.31}}}, "ground_state": {"method": "r²SCAN", "program": "dft", "energy_above_hull_meV_per_atom": 0, "magnetic_order": "none"}, "run_times": {"this_property": ["r²SCAN single point with electric field gradients (7 atoms, 288 k-points, 800 eV cutoff): 35 s on 4 vCPUs (AMD EPYC)."]}}